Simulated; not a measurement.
{"series": "MoF4* → MoF3* + F*, on the clean faces of conductors", "what_changes": "the face", "about": "These values are gathered from the members' own records, and the series may have further members that aren't given here. A pair of members is compared in the methods that have both. The methods disagree on it if two put it in opposite orders, each by more than any stated margin, and it's otherwise too close to tell if one is within that margin. Signs are counted likewise. A percentage is null where the mean size is within the margin. Agreement between methods doesn't show that they're right.", "quantities": [{"quantity": "the reaction's energy, in eV", "methods_and_checks": ["Plane-wave PAW DFT. rev-vdW-DF2 made the structures and vibrations, from starts that learned potentials proposed, and r²SCAN+rVV10, optB88-vdW and RPBE are single points on those structures. optB88-vdW is close kin to rev-vdW-DF2, so their agreement shows little, and RPBE has no dispersion, so it binds large fragments too weakly. A star marks what is adsorbed. Each fragment is alone in its cell on a clean face, where a film that grows is crowded and rough. Energies are electronic, with no zero-point energy unless they say so. Against 9 binding energies of H, O and small molecules on Ru, Rh and Ir, derived from measurements, the mean absolute error was 0.33 eV (29% of the mean size) in rev-vdW-DF2, 0.49 (43%) in r²SCAN+rVV10, 0.33 (29%) in optB88-vdW and 0.29 (25%) in RPBE. In rev-vdW-DF2, all of them were too strong. RPBE's error is mostly that of NH₃ and two alkanes, which it binds too weakly or not at all. In rev-vdW-DF2, 7 differences between them of over 0.2 eV (0.61 on average) were 25% off, and 100% had the right sign. So rev-vdW-DF2 missed our pass mark (0.2 eV and 25%, with differences under 50% off and 85% right in sign). Trends between faces are barely tested. No measured case had a halogen, a precursor or a large ligand, or was on Mo or a compound. In all 26 whole reactions that were checked against tabulated enthalpies (of metal halides, carbonyls and RuO₄), all four methods put the way from the gaseous precursor to the film too far uphill, by a mean 1.6 to 1.9 eV a molecule (47% to 57% of the mean size). Their spread doesn't show this error, and how it's shared among the steps is unknown."], "members": [{"member": "Mo(110)", "rev-vdW-DF2": -0.1, "r²SCAN+rVV10": -0.07, "optB88-vdW": -0.1, "RPBE": -0.23}, {"member": "Mo(321)", "rev-vdW-DF2": -0.69, "r²SCAN+rVV10": -0.74, "optB88-vdW": -0.68, "RPBE": -0.84}, {"member": "Mo₃Si(110)", "note": "MoF4* is 0.25 eV higher in rev-vdW-DF2 in the lowest pose found with no bond past the usual limit.", "rev-vdW-DF2": -0.45, "r²SCAN+rVV10": -0.43, "optB88-vdW": -0.45, "RPBE": -0.55}, {"member": "Mo₅Si₃(110)", "rev-vdW-DF2": -0.81, "r²SCAN+rVV10": -0.93, "optB88-vdW": -0.73, "RPBE": -0.84}, {"member": "hexagonal MoSi₂(10-11)", "note": "MoF4* moves an atom of the slab by 0.98 Å, so it doesn't simply lie on the face as that was cut. MoF3* moves an atom of the slab by 0.76 Å, so it doesn't simply lie on the face as that was cut. MoF3* is 0.59 eV higher in rev-vdW-DF2 in the lowest pose found with no bond past the usual limit.", "rev-vdW-DF2": -1.25, "r²SCAN+rVV10": -1.18, "optB88-vdW": -1.29, "RPBE": -1.41}, {"member": "tetragonal MoSi₂(110)", "rev-vdW-DF2": 0.12, "r²SCAN+rVV10": -0.02, "optB88-vdW": 0.1, "RPBE": 0.0}, {"member": "tetragonal MoSi₂(112)", "rev-vdW-DF2": -1.14, "r²SCAN+rVV10": -0.86, "optB88-vdW": -1.03, "RPBE": -1.03}, {"member": "β-Mo₂N(001)", "note": "MoF4* has a moment in r²SCAN+rVV10 that differs from rev-vdW-DF2's by over 2 μB, so that energy may include the slab's own magnetism.", "rev-vdW-DF2": 0.27, "r²SCAN+rVV10": 0.55, "optB88-vdW": 0.32, "RPBE": 0.11}], "agreement": {"margin": 0.05, "all methods but RPBE": {"on_each_member's_sign": {"agree": 7, "disagree": 0, "too_close_to_tell": 1}, "on_each_pair's_order": {"agree": 25, "disagree": 1, "too_close_to_tell": 2}}, "all methods": {"on_each_member's_sign": {"agree": 7, "disagree": 0, "too_close_to_tell": 1}, "on_each_pair's_order": {"agree": 25, "disagree": 1, "too_close_to_tell": 2}}, "r²SCAN+rVV10 against rev-vdW-DF2": {"on_each_member's_sign": {"agree": 7, "disagree": 0, "too_close_to_tell": 1}, "on_each_pair's_order": {"agree": 26, "disagree": 1, "too_close_to_tell": 1}, "mean_difference": 0.0462, "mean_absolute_difference_as_percent_of_the_mean_size": 20.5, "mean_absolute_difference_in_changes_between_members_as_percent_of_their_mean_size": 27.5}, "optB88-vdW against rev-vdW-DF2": {"on_each_member's_sign": {"agree": 8, "disagree": 0}, "on_each_pair's_order": {"agree": 27, "disagree": 0, "too_close_to_tell": 1}, "mean_difference": 0.0237, "mean_absolute_difference_as_percent_of_the_mean_size": 6.4, "mean_absolute_difference_in_changes_between_members_as_percent_of_their_mean_size": 8.9}, "RPBE against rev-vdW-DF2": {"on_each_member's_sign": {"agree": 7, "disagree": 0, "too_close_to_tell": 1}, "on_each_pair's_order": {"agree": 27, "disagree": 0, "too_close_to_tell": 1}, "mean_difference": -0.0925, "mean_absolute_difference_as_percent_of_the_mean_size": 19.9, "mean_absolute_difference_in_changes_between_members_as_percent_of_their_mean_size": 14.0}}}, {"quantity": "the barrier, as the rise from the reactants to the highest of them, the top and the products, in eV", "methods_and_checks": ["Plane-wave PAW DFT. rev-vdW-DF2 made the structures and vibrations, from starts that learned potentials proposed, and r²SCAN+rVV10, optB88-vdW and RPBE are single points on those structures. optB88-vdW is close kin to rev-vdW-DF2, so their agreement shows little, and RPBE has no dispersion, so it binds large fragments too weakly. A star marks what is adsorbed. Each fragment is alone in its cell on a clean face, where a film that grows is crowded and rough. Energies are electronic, with no zero-point energy unless they say so. Against 15 barriers of small molecules on Ru, Rh, Ir and NiAl, derived from measurements (three are those of functionals that match molecular beams, one of them RPBE), the mean absolute error was 0.41 eV (46% of the mean size) in rev-vdW-DF2, 0.50 (55%) in r²SCAN+rVV10, 0.35 (39%) in optB88-vdW and 0.16 (18%) in RPBE. On average rev-vdW-DF2 put the 7 from the gas 0.56 eV (77%) too low, the 5 splittings on the surface 0.29 eV (31%) too low and the 3 recombinations 0.28 eV (22%) too high. In rev-vdW-DF2, 29 differences between them of over 0.2 eV (0.87 on average) were 58% off, and 86% had the right sign. So rev-vdW-DF2 missed our pass mark (0.2 eV and 25%, with differences under 50% off and 85% right in sign). RPBE met it. Trends between faces are barely tested. No measured case had a halogen, a precursor or a large ligand, or was on Mo or a silicide. In all 26 whole reactions that were checked against tabulated enthalpies (of metal halides, carbonyls and RuO₄), all four methods put the way from the gaseous precursor to the film too far uphill, by a mean 1.6 to 1.9 eV a molecule (47% to 57% of the mean size). Their spread doesn't show this error, and how it's shared among the steps is unknown."], "members": [{"member": "Mo(110)", "rev-vdW-DF2": 0.51, "r²SCAN+rVV10": 0.53, "optB88-vdW": 0.49, "RPBE": 0.56}, {"member": "Mo(321)", "rev-vdW-DF2": 0.13, "r²SCAN+rVV10": 0.17, "optB88-vdW": 0.14, "RPBE": 0.04}, {"member": "Mo₃Si(110)", "note": "The Mo–F distance is already 2.64 Å in the minimum before this saddle, as such a bond is stretched in the reactant too. MoF4* is 0.25 eV higher in rev-vdW-DF2 in the lowest pose found with no bond past the usual limit.", "rev-vdW-DF2": 0.13, "r²SCAN+rVV10": 0.14, "optB88-vdW": 0.13, "RPBE": 0.16}, {"member": "Mo₅Si₃(110)", "note": "The saddle's mode hardly changes the reacting Mo–F distance, so it's mainly another motion, such as a turn, a slide or an approach to the slab. Further bonds part past its top.", "rev-vdW-DF2": 0.2, "r²SCAN+rVV10": 0.06, "optB88-vdW": 0.26, "RPBE": 0.2}, {"member": "hexagonal MoSi₂(10-11)", "note": "MoF4* moves an atom of the slab by 0.98 Å, so it doesn't simply lie on the face as that was cut. MoF3* moves an atom of the slab by 0.76 Å, so it doesn't simply lie on the face as that was cut. MoF3* is 0.59 eV higher in rev-vdW-DF2 in the lowest pose found with no bond past the usual limit.", "rev-vdW-DF2": 0.33, "r²SCAN+rVV10": 0.39, "optB88-vdW": 0.39, "RPBE": 0.0}, {"member": "tetragonal MoSi₂(110)", "rev-vdW-DF2": 0.84, "r²SCAN+rVV10": 0.72, "optB88-vdW": 0.83, "RPBE": 0.77}, {"member": "tetragonal MoSi₂(112)", "note": "The saddle's mode hardly changes the reacting Mo–F distance, so it's mainly another motion, such as a turn, a slide or an approach to the slab.", "rev-vdW-DF2": 0.09, "r²SCAN+rVV10": 0.23, "optB88-vdW": 0.1, "RPBE": 0.24}, {"member": "β-Mo₂N(001)", "note": "The Mo–F distance is already 2.83 Å in the minimum before this saddle, which is past what counts as a bond. MoF4* has a moment in r²SCAN+rVV10 that differs from rev-vdW-DF2's by over 2 μB, so that energy may include the slab's own magnetism.", "rev-vdW-DF2": 0.81, "r²SCAN+rVV10": 1.11, "optB88-vdW": 0.85, "RPBE": 0.72}], "agreement": {"margin": 0.05, "all methods but RPBE": {"on_each_member's_sign": {"agree": 8, "disagree": 0}, "on_each_pair's_order": {"agree": 21, "disagree": 3, "too_close_to_tell": 4}}, "all methods": {"on_each_member's_sign": {"agree": 6, "disagree": 0, "too_close_to_tell": 2}, "on_each_pair's_order": {"agree": 17, "disagree": 6, "too_close_to_tell": 5}}, "r²SCAN+rVV10 against rev-vdW-DF2": {"on_each_member's_sign": {"agree": 8, "disagree": 0}, "on_each_pair's_order": {"agree": 21, "disagree": 3, "too_close_to_tell": 4}, "mean_difference": 0.0388, "mean_absolute_difference_as_percent_of_the_mean_size": 27.3, "mean_absolute_difference_in_changes_between_members_as_percent_of_their_mean_size": 45.9}, "optB88-vdW against rev-vdW-DF2": {"on_each_member's_sign": {"agree": 8, "disagree": 0}, "on_each_pair's_order": {"agree": 24, "disagree": 0, "too_close_to_tell": 4}, "mean_difference": 0.0187, "mean_absolute_difference_as_percent_of_the_mean_size": 6.9, "mean_absolute_difference_in_changes_between_members_as_percent_of_their_mean_size": 10.4}, "RPBE against rev-vdW-DF2": {"on_each_member's_sign": {"agree": 6, "disagree": 0, "too_close_to_tell": 2}, "on_each_pair's_order": {"agree": 18, "disagree": 3, "too_close_to_tell": 7}, "mean_difference": -0.0437, "mean_absolute_difference_as_percent_of_the_mean_size": 26.6, "mean_absolute_difference_in_changes_between_members_as_percent_of_their_mean_size": 45.3}}}]}